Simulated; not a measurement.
{"formula": "AsO2", "space_group": "Pnma", "property": "Bader charges", "method": {"name": "r²SCAN+rVV10, with Bader's analysis of the density", "program": "our DFT code", "known_error": "In our tests on over 100 crystals, our DFT code's and VASP's mean charges of an element differed by 0.01 e in the median, and by about 0.3 e at most, in perchlorates, where our DFT code's match a calculation with all the electrons."}, "notes": ["Sites are numbered by element in the order of the structure's list, and are given only where an element's atoms differ by 0.05 e or more.", "A Bader charge is not an oxidation state: in a salt it's usually smaller, and in an alloy it also counts how the atoms share the space.", "Our own script averages the atoms' charges, and gives any maximum of the density on a bond between two like atoms of a non-metal or metalloid to those atoms.", "The remaining notes are on the crystal's structure and ground state.", "The gap in r²SCAN+rVV10 is typically 20 to 30% too narrow, by our tests."], "caution": "The crystal's structure or ground state is in some doubt; see the notes after the results.", "structure": {"cell": {"a": 8.459, "b": 5.242, "c": 7.251}, "sites": [["As", "4c", 0.0722, 0.25, 0.173], ["As", "4c", 0.2665, 0.25, 0.8043], ["O", "4c", 0.2495, 0.25, 0.0555], ["O", "4c", 0.4069, 0.25, 0.4433], ["O", "8d", 0.0846, 0.5045, 0.321]], "relaxed_in": "r²SCAN+rVV10", "starting_structure": "a measured one from the Crystallography Open Database"}, "values": {"mean_charges_e": {"As": 2.37, "O": -1.18}, "charges_of_unlike_sites_e": {"As1": 2.84, "As2": 1.9}, "mean_basin_volumes_Å3": {"As": 11.5, "O": 14.4}}, "ground_state": {"method": "r²SCAN+rVV10", "program": "our DFT code", "energy_above_hull_meV_per_atom": 0, "magnetic_order": "none"}, "notes_on_the_results": {"notes": ["The remaining notes are on the crystal's structure and ground state.", "Only estimates put some other structures of this formula higher, so one may still be lower. They rest partly on a stored DFT result in ABINIT's r²SCAN, shifted by a fit to the scale of our DFT code's r²SCAN+rVV10, and partly on structures that a learned potential relaxed, and DFT didn't."]}, "run_times": {"this_property": ["Our DFT code, r²SCAN+rVV10 single point with Bader charges (24 atoms, 120 k-points): 12 s on 16 vCPUs (AMD EPYC)."]}}